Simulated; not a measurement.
{"formula": "TmPdSn", "space_group": "Pnma", "property": "orbital make-up of the electronic states", "method": {"name": "r²SCAN, with Löwdin's projections of the states", "program": "our DFT code", "known_error": "In our tests on 61 crystals, our DFT code and VASP agreed within 0.05 eV on a centre and 1 point on a share nine times in ten, but another choice of orbitals often changes a share by 10 to 60% of itself, and typically moves a centre by 0.1 eV, or by 0.3 for an early metal's d and 0.7 for a metal's p."}, "notes": ["Our DFT code projects the states on free atoms' orbitals, made orthogonal by Löwdin's method, and our own script averages over energy, so counts and shares are approximate.", "A shell's centre is the mean energy of the middle 80% of its filled states, over all its element's atoms, and its marks are the means around their 10% and 90% points. Its count includes its share of the bonds, so a formally empty shell has one too.", "Energies are from the Fermi level, and states are counted down to −12 eV, or −17 for Tm 5d, Sn 5s and Sn 5p. A shell may have gaps between its marks, so its centre is a mean and needn't be a level. Weight in a distant band can pull a mark far out, and the centre too.", "Densities of states are of both spins, and are converged to about 5%, except beside narrow peaks and in dips. Those at the Fermi level are averaged over about 0.1 eV, so beside a steep edge they take in its tail.", "The rest of the states lies in shells that aren't named, such as most elements' outer s, or in no orbital, as between the atoms. Most metals' empty p shells aren't projected on, so their neighbours' counts and shares take in part of that weight.", "The d shell of Tm is wide enough to take in part of the neighbours' states, so its weight in the filled states and at the Fermi level can be too high.", "These states are calculated without spin–orbit coupling, which would split Sn 5p.", "The remaining notes are on the crystal's structure and ground state.", "Tm is calculated as trivalent, with its 4f electrons held in the core, so their moment and levels are left out. Its PAW file is pslibrary's, regenerated with an added f projector that was set by agreement with VASP.", "The ground state's values with spin–orbit coupling are our DFT code's without it, plus the changes that VASP finds in r²SCAN, since our DFT code can't add it with our PAW files that hold 4f electrons in the core."], "values": {"filled_shells": {"Tm 5d": {"electrons_per_atom": 2.0, "centre_eV": -2.5, "lower_mark_eV": -6.8, "upper_mark_eV": -0.4}, "Pd 4d": {"electrons_per_atom": 9.3, "centre_eV": -3.48, "lower_mark_eV": -4.6, "upper_mark_eV": -2.2}, "Sn 5s": {"electrons_per_atom": 1.3, "centre_eV": -7.96, "lower_mark_eV": -9.1, "upper_mark_eV": -3.4}, "Sn 5p": {"electrons_per_atom": 3.0, "centre_eV": -2.81, "lower_mark_eV": -5.0, "upper_mark_eV": -0.6}}, "states_at_the_fermi_level_per_eV_per_atom": 0.39, "mean_states_per_eV_per_atom_in_ranges_from_the_fermi_level": {"−1.5 to 0 eV": 0.57, "−0.3 to 0 eV": 0.46, "0 to 0.3 eV": 0.36, "0 to 1.5 eV": 0.46}, "shares_at_the_fermi_level_percent": {"Tm 5d": 43, "Sn 5p": 33, "Pd 4d": 16, "Sn 5s": 2, "the rest": 6}, "states_at_the_fermi_level_per_eV_per_atom_of_its_element": {"Tm 5d": 0.5, "Pd 4d": 0.19, "Sn 5s": 0.02, "Sn 5p": 0.38}}, "structure": {"cell": {"a": 7.079, "b": 4.588, "c": 7.876}, "sites": [["Tm", "4c", 0.009, 0.25, 0.2084], ["Pd", "4c", 0.2956, 0.25, 0.9173], ["Sn", "4c", 0.1982, 0.25, 0.5885]], "relaxed_in": "r²SCAN", "starting_structure": "a calculated one from the Open Quantum Materials Database"}, "ground_state": {"method": "r²SCAN", "program": "our DFT code", "energy_above_hull_meV_per_atom": 15, "magnetic_order_without_4f_moments": "none"}, "notes_on_the_results": {"notes": ["Within 1.5 eV of the Fermi level the density of states, per eV and atom and averaged over about 0.1 eV, is highest (0.79) at +0.90 eV. It stays above half of that from +0.63 to +1.48 eV. Within 1.5 eV of the Fermi level it is lowest (0.29) at +0.40 eV.", "The remaining notes are on the crystal's structure and ground state.", "The crystal lies 15 meV per atom above another structure of this formula, one from the Materials Project in space group P-62m."]}, "run_times": {"this_property": ["Our DFT code, r²SCAN single point with density of states (12 atoms, 200 k-points, 1,260-point k-mesh for the density of states): 42 s on 16 vCPUs (AMD EPYC)."]}}